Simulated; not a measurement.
{"formula": "LiIO3", "space_group": "P6_3", "property": "relaxed structure and ground state", "method": {"name": "PBEsol", "program": "dft", "in_general": "The crystal is relaxed with density functional theory in a plane-wave PAW code, using PBEsol, a GGA functional, with spin. DFT starts from a learned potential's guess (PET-MAD or PET-OMat) where that lies near the starting structure, and from the starting structure too where the guess goes far. A few collinear magnetic orders are tried wherever a moment survives, and the relaxation keeps the starting symmetry unless such an order lowers it. All this is at 0 K, for perfectly ordered crystals, without zero-point energy, spin–orbit coupling, a Hubbard U or long-range dispersion forces."}, "values": {"volume_Å3_per_atom": 12.91, "density_g_per_cm3": 4.68, "formation_energy_eV_per_atom": -1.005, "band_gap_eV": 3.37, "least_direct_gap_eV": 3.57, "magnetic_order": "none"}, "structure": {"cell": {"a": 5.414, "c": 5.086}, "sites": [["Li", "2a", 0, 0, 0], ["I", "2b", "1/3", "2/3", 0.0684], ["O", "6c", 0.078, 0.7386, 0.2395]], "relaxed_in": "PBEsol", "starting_structure": "a measured one from the Crystallography Open Database", "before_relaxation": {"space_group": "P6_3", "cell": {"a": 5.478, "c": 5.17}, "sites": [["Li", "2a", 0, 0, 0], ["I", "2b", "1/3", "2/3", 0.089], ["O", "6c", 0.094, 0.7515, 0.2542]]}}, "measured": ["Measured at an unlisted temperature: a = 5.478 Å and c = 5.170 Å (Acta Crystallographica 21, 841, 1966; COD 2310421). The relaxed volume is 3.9% smaller. In the measured cell, the relaxed fractional coordinates put every atom within 0.09 Å of its measured place."], "notes_on_the_results": {"notes": ["Relaxed LiIO₃: space group P6_3, 10 atoms in the primitive cell, 12.91 Å³ per atom, 4.68 g/cm³", "Neighbours: Li has 6 O (3 at 2.06 and 3 at 2.13 Å) [LiO₆ octahedron, angles 85 to 93°]. I has 3 O at 1.83 Å [IO₃ trigonal pyramid]. O has 1 I at 1.83 Å and 2 Li at 2.06 and 2.13 Å. The shortest Li–Li distance is 2.54 Å.", "Formation energy: −1.005 eV per atom, from bcc Li (space group Im-3m), solid I₂ (space group Cmce) and O₂ molecules.", "Magnetism: no moments survive from a start with parallel spins.", "Band gap (PBEsol): 3.37 eV, indirect, from a point near k = (0.08, 0, 0) to K. The least direct gap is 3.57 eV, at a point near k = (0.33, 0.33, 0.06). Here k is in the reciprocal axes of the conventional cell."]}, "run_times": {"this_calculation": ["PBEsol single point, 2 runs (10 atoms): 6 s (392 k-points) and 9 s (5×5×5 k-mesh, spin-polarised) on 4 vCPUs (Intel Xeon).", "PBEsol relaxation (10 atoms, 5×5×5 k-mesh, 6 steps): 17 s on 4 vCPUs (Intel Xeon).", "PBEsol single point with band energies, 4 runs (10 atoms, 5×5×5 k-mesh): from 4 s (bands at 9 k-points) to 10 s (bands at 73 k-points) on 4 vCPUs (Intel Xeon), summing to 26 s.", "Together these used 3.9 vCPU-minutes."]}}